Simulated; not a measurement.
{"formula": "Bi2SbAs3", "space_group": "Pmmn", "property": "relaxed structure and formation energy", "method": {"name": "r²SCAN+rVV10", "program": "dft"}, "notes": ["A learned potential took the relaxation's first steps, and DFT finished it. No distortion of lower symmetry was looked for, except any that an order of spins or orbitals brings, so the crystal may be unstable against one.", "The hull is built from a list of measured and predicted phases of these elements, in the same method. Most of those were relaxed by a learned potential and then loosely by DFT, which in a few left the potential's cell as it was.", "Without spin–orbit coupling, which lowers free atoms of Tl, Pb, Bi and Po, the cohesive energy is too high.", "A label such as As1 counts that element's sites, in the structure's order.", "Our list of phases has no other structure of this formula, so none was compared."], "values": {"formation_energy_eV_per_atom": 0.027, "energy_above_hull_meV_per_atom": 61, "cohesive_energy_eV_per_atom": 2.82, "band_gap_eV": 0.0, "states_at_fermi_level_per_eV_per_atom": null, "unenhanced_sommerfeld_coefficient_mJ_per_K2_per_mol_of_atoms": null, "density_g_per_cm3": 8.15, "volume_Å3_per_atom": 25.97, "magnetic_order": "none", "formation_energy_with_spin_orbit_eV_per_atom": 0.058, "band_gap_with_spin_orbit_eV": 0.0, "states_at_fermi_level_with_spin_orbit_per_eV_per_atom": null, "dimensions_of_bonding": 3, "is_polar": false, "nearest_neighbours_Å": {"Sb–As": 2.73, "Bi–As": 2.87}, "neighbours": {"Bi": "6 As at 2.87 to 3.08 Å [BiAs₆ octahedron, angles 85 to 92°]", "Sb": "6 As (1 at 2.73, 4 at 2.90 and 1 at 3.21 Å)", "As1": "2 Sb at 2.73 and 3.21 Å and 4 Bi at 2.97 Å", "As2": "4 Bi (1 at 2.87, 2 at 3.01 and 1 at 3.08 Å) and 2 Sb at 2.90 Å"}, "lowest_mixture_of_other_formulas": [{"formula": "BiAs", "space_group": "R3m", "share_of_atoms": 0.667, "formation_energy_eV_per_atom": -0.046, "structure_is_by_analogy": true}, {"formula": "SbAs", "space_group": "R3m", "share_of_atoms": 0.333, "formation_energy_eV_per_atom": -0.011, "structure_is_from": "the Materials Project"}], "energy_above_that_mixture_meV_per_atom": 61}, "structure": {"origin_choice": 2, "cell": {"a": 4.17, "b": 12.58, "c": 5.94}, "sites": [["Bi", "4e", 0.25, 0.5822, 0.2404], ["Sb", "2a", 0.25, 0.25, 0.2688], ["As", "2a", 0.25, 0.25, 0.7291], ["As", "4e", 0.25, 0.5904, 0.7579]], "relaxed_in": "r²SCAN+rVV10", "before_relaxation": {"source": "a calculated one from the Alexandria database", "space_group": "Pmmn", "origin_choice": 2, "cell": {"a": 4.226, "b": 12.713, "c": 6.024}, "sites": [["Bi", "4e", 0.25, 0.5825, 0.2386], ["Sb", "2a", 0.25, 0.25, 0.2717], ["As", "2a", 0.25, 0.25, 0.73], ["As", "4e", 0.25, 0.5913, 0.7573]]}}, "notes_on_the_results": {"notes": ["The values with spin–orbit coupling rest on a further run, with no atom moved. All the others leave it out. In our tests on four compounds of Pb, formation energies lay 0.12 eV per atom below measured enthalpies on average without the coupling, and 0.03 below with it. Its states at the Fermi level have no value with spin–orbit coupling, since the further runs, on their own k-points, don't agree well enough with the ground state.", "Through its 6 As, Bi shares edges with 7 Bi and 5 Sb, and corners with 4 Bi (Bi–As–Bi 173 to 176°) and 2 Sb. Through its 6 As, Sb shares edges with 10 Bi and 2 Sb, and corners with 4 Bi and 2 Sb (Sb–As–Sb 180°).", "The formation energy is relative to rhombohedral Bi, rhombohedral Sb and grey As.", "No moments survive from a start with parallel spins.", "It has no gap, as the valence and conduction bands overlap, by at least 0.25 eV.", "With spin–orbit coupling it has no gap, as the valence and conduction bands overlap by at least 0.03 eV. Without it there is none, as they overlap by at least 0.25 eV. The two overlaps come from different k-points, so a change in them needn't all be the coupling's.", "No value is given for the states at the Fermi level or the Sommerfeld coefficient, since the k-mesh may be too coarse for them."], "on_the_method": {"known_error": "On compounds with a large volume per atom in our tests, it missed measured formation enthalpies by 0.06 eV per atom and volumes by 1.7% on average. Its competing phases and elements may have used any of our builds. Put on one zero, their energies agreed within 0.13 meV per atom in nine of ten, but about one magnetic run in fifty ended in another state."}}, "run_times": {"relaxation_and_ground_state": ["The learned potential PET-MAD, first guess at the structure, which DFT may not use (12 atoms): 14 s on 4 vCPUs (AMD EPYC).", "r²SCAN+rVV10 single point, 2 runs (12 atoms): 10 s (30 k-points, spin-polarised) and 15 s (96 k-points, light settings) on 4 vCPUs (AMD EPYC).", "r²SCAN+rVV10 single point, 2 runs (12 atoms): 11 s (288 k-points) and 11 s (96 k-points, spin-polarised, light settings) on 16 vCPUs (AMD EPYC).", "r²SCAN+rVV10 relaxation, 2 runs (12 atoms, 7 steps): 24 s (150 k-points) and 26 s (288 k-points) on 16 vCPUs (AMD EPYC).", "r²SCAN+rVV10 single point with band energies, 4 runs (12 atoms, 140 k-points): from 11 s (bands at 37 k-points) to 19 s (bands at 434 k-points) on 16 vCPUs (AMD EPYC), summing to 57 s.", "r²SCAN+rVV10 single point with density of states (12 atoms, 64 k-points, 512-point k-mesh for the density of states): 11 s on 16 vCPUs (AMD EPYC).", "r²SCAN+rVV10+SOC single point with density of states (12 atoms, 64 k-points, 512-point k-mesh for the density of states): 3.0 min on 16 vCPUs (AMD EPYC).", "r²SCAN+rVV10+SOC single point with band energies (12 atoms, 64 k-points, bands at 16 k-points): 23 s on 16 vCPUs (AMD EPYC).", "Together these used 95 vCPU-minutes."]}}